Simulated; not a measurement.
{"material": "amorphous Zr₇₄Hf₂₀Si₆ oxide", "nominal_atomic_percent": {"Hf": 6.67, "O": 66.67, "Si": 2.0, "Zr": 24.67}, "how_its_cells_were_made": "The learned potential PET-MAD-S 1.6 cooled 6 melts of about 102 atoms (starting temperature 3700 to 4100 K) at 81 to 260 K/ps, with its pressure corrected to DFT's, to 45% of their starting temperature, and then to 300 K in a few ps. VASP, in r²SCAN+rVV10 without spin, then relaxed each glass's atoms and volume at 0 K. Springs kept the hot anions from pairing. So fast a quench leaves more disorder than a real glass has, and the composition may really crystallise or unmix.", "cell": "Number 2 of 6. One cell's values scatter about the glass's.", "atoms_in_the_cell": {"Hf": 7, "O": 68, "Si": 2, "Zr": 25}, "structure": {"method": "A learned potential's quench, last relaxed in r²SCAN+rVV10 by our DFT code.", "cubic_cell_side_angstrom": 10.918, "positions_angstrom": {"Hf": [[1.7, 5.16, 6.83], [3.28, 2.85, 0.86], [6.42, 3.09, 3.38], [3.99, 0.13, 9.7], [0.02, 9.4, 9.07], [5.5, 8.66, 10.59], [2.41, 7.55, 2.57]], "O": [[0.79, 4.15, 5.33], [0.68, 10.23, 7.29], [1.45, 7.12, 6.47], [8.68, 4.73, 9.17], [0.78, 8.15, 3.76], [10.06, 0.85, 0.93], [2.97, 9.56, 5.7], [9.01, 9.76, 2.73], [8.07, 4.31, 3.22], [3.62, 4.72, 6.31], [7.04, 5.05, 0.43], [3.99, 8.77, 3.5], [7.9, 1.81, 7.7], [4.25, 4.47, 10.88], [9.4, 10.63, 8.76], [8.41, 7.26, 10.15], [10.84, 5.01, 7.9], [9.78, 3.41, 1.06], [3.98, 7.43, 1.08], [5.23, 6.72, 9.9], [10.69, 1.85, 7.1], [2.21, 3.34, 2.59], [2.03, 3.37, 7.93], [1.4, 0.0, 9.74], [6.55, 7.74, 1.11], [2.88, 5.64, 8.68], [2.23, 9.44, 1.76], [5.97, 10.64, 2.77], [0.14, 0.43, 4.83], [7.15, 6.83, 7.57], [1.63, 3.62, 0.07], [10.37, 5.71, 0.27], [2.23, 1.65, 6.04], [5.21, 2.27, 1.81], [10.37, 2.74, 3.69], [8.57, 0.73, 4.86], [4.85, 7.42, 5.62], [8.04, 1.76, 10.59], [7.38, 10.05, 10.87], [0.91, 0.82, 2.62], [1.81, 6.3, 1.1], [6.05, 1.72, 4.97], [8.79, 7.15, 2.12], [9.95, 9.12, 5.55], [5.76, 1.2, 9.94], [5.72, 9.85, 8.9], [7.79, 10.04, 6.87], [5.25, 4.84, 2.85], [3.35, 2.13, 9.69], [7.75, 1.69, 2.51], [4.9, 10.35, 0.63], [7.62, 8.45, 4.62], [3.33, 0.24, 7.82], [2.9, 0.84, 0.88], [5.94, 4.28, 8.24], [6.15, 4.28, 5.11], [3.49, 8.89, 9.87], [5.33, 10.06, 5.45], [9.83, 7.98, 8.01], [10.43, 2.35, 9.62], [10.46, 5.5, 2.98], [3.4, 0.99, 3.92], [2.98, 6.15, 3.8], [4.75, 2.32, 7.2], [0.96, 7.54, 9.53], [9.3, 6.52, 5.28], [8.61, 3.8, 6.22], [10.48, 9.26, 0.18]], "Si": [[9.58, 2.13, 0.05], [4.31, 8.83, 5.11]], "Zr": [[7.37, 0.18, 8.91], [7.1, 10.38, 4.4], [4.07, 0.85, 5.95], [0.8, 4.56, 1.53], [1.4, 2.09, 4.24], [2.82, 7.0, 10.16], [8.74, 5.19, 1.47], [9.77, 4.51, 4.64], [9.7, 0.17, 6.49], [10.15, 6.33, 9.32], [6.93, 5.78, 9.2], [1.0, 10.77, 0.86], [9.76, 0.88, 3.12], [1.08, 8.85, 5.75], [9.62, 7.87, 3.8], [3.89, 10.62, 2.44], [1.58, 1.43, 8.07], [5.33, 5.87, 1.12], [8.56, 8.64, 0.79], [4.57, 5.6, 4.85], [6.56, 0.91, 0.96], [9.59, 3.33, 7.99], [6.57, 3.03, 6.64], [8.3, 8.03, 6.57], [3.92, 3.83, 8.65]]}}, "density": {"method": "The volume that VASP's r²SCAN+rVV10 gave after the learned potential's quench.", "known_error": "It was 4% from the measured density (root mean square) in 45 oxide glasses and dense films.", "g_per_cm3": 5.96}, "thermal_conductivity": {"method": "Calculated by the harmonic theory of Allen and Feldman, in r²SCAN+rVV10 without spin, by our plane-wave PAW DFT code. That relaxed the cell's atoms again at its volume, to 0.003 eV/Å, and found its force constants by perturbation theory, at 500 eV and Γ. They were interpolated to 4×4×4 wavevectors, with the long-ranged forces of the Born charges. A mode's diffusivity sums its couplings to the others by the heat flux, and we gave that sum's delta function a Gaussian's standard deviation of 1.1 meV, which is four spacings of the lower half of the modes. The modes have Bose–Einstein statistics, and the structure is frozen at every temperature. Anharmonicity, the long free paths of sound waves, any electrons' heat and a film's interfaces are left out.", "known_error": "It usually reads low, and it failed its check on films. For about 55 bulk oxide glasses at room temperature, it gave a median 0.8 of the measured value, and 0.65 to 1.1 for eight in ten. About a quarter of those were measured as diffusivities, which we multiplied by our own heat capacities. For 19 oxide and nitride films the median was 0.8 too, but that range was 0.5 to 1.6, and it predicted the changes between one laboratory's films no better than assuming none. In–Zn and In–Ga–Zn oxides read 0.45 to 0.75, and no oxide of Hf or Zr could be checked. Other temperatures are nearly unchecked, and the cold values can be much lower still, as Si₃N₄'s was at 100 K.", "at_300_k_w_per_m_k": 0.915, "along_x_y_and_z_at_300_k_w_per_m_k": [0.915, 0.874, 0.957], "by_temperature_w_per_m_k": {"100 K": 0.439, "150 K": 0.623, "200 K": 0.756, "250 K": 0.85, "300 K": 0.915, "400 K": 0.997, "500 K": 1.04, "600 K": 1.07}}, "dielectric_response": {"method": "Perturbation theory in r²SCAN+rVV10 by our DFT code, on a shifted 2×2×2 mesh, with the ions' part from the harmonic modes at Γ. One soft mode can dominate that part in a cell.", "known_error": "These weren't themselves checked against measurements. In 356 oxide cells both constants were a median 2% above those of a method in VASP, whose static constant erred by about 25% against measured oxides. That one was 1.6 to 1.8 times too high for five of nine films with much La or Zr, and only 0.4 to 0.6 of the four highest measured constants, those of Nb₂O₅, SrTa₂O₆, LaLuO₃ and a bismuth borate.", "electronic_dielectric_constant": 4.43, "static_dielectric_constant": 23.9, "mean_born_charges_e": {"Hf": 5.12, "O": -2.54, "Si": 3.59, "Zr": 5.18}}, "notes_on_the_results": {"remarks": ["2 of the 6 melts showed Bragg peaks at first, and ended amorphous only when cooled again, faster."]}, "run_times": ["r²SCAN+rVV10 relaxation, perturbation theory with a field and Allen–Feldman sums in our DFT code (102 atoms): 617 s on 16 vCPUs (AMD EPYC)."]}